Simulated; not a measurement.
{"formula": "KLiFe2Cl8", "space_group": "C2/m", "property": "refractive index and optical absorption", "method": {"name": "r²SCAN+U+rVV10 by independent particles, moved to HSE06's gap, without excitons, local fields, phonons or spin–orbit coupling", "program": "dft", "known_error": "We have no test on magnets, and in our tests on 54 other crystals with direct gaps over 1.2 eV, it missed the refractive index measured below the gap by 3% on average."}, "notes": ["In a magnet one shift for all transitions is crude, and those within an ion's own shell, which colour many such crystals, are missing.", "The onsets share the error of HSE06's gap. In our tests on 44 magnetic insulators of 3d metals, HSE06 missed the measured gap, mostly an edge of absorption, by 0.7 eV on average, and was usually too wide.", "The remaining notes are on the crystal's structure and ground state.", "In our tests on five chlorides and bromides, the gap in r²SCAN with a U was up to 1.5 eV too narrow.", "r²SCAN+U+rVV10 can choose the wrong magnetic order, or give one to a crystal that really has none."], "structure": {"cell": {"a": 10.094, "b": 7.165, "c": 8.879, "beta": 97.8}, "sites": [["K", "2a", 0, 0, 0], ["Li", "2c", 0, 0, 0.5], ["Fe", "4i", 0.3923, 0, 0.7158], ["Cl", "4i", 0.2476, 0, 0.508], ["Cl", "4i", 0.3094, 0, 0.9327], ["Cl", "8j", -0.0221, 0.2489, 0.2868]], "relaxed_in": "r²SCAN+U+rVV10 (U = 2.5 eV on Fe)", "starting_structure": "a calculated one from the Alexandria database"}, "values": {"refractive_index_at_long_wavelengths": 1.76, "electronic_permittivity": 3.09, "refractive_index_at_589_nm": 1.82, "refractive_index_at_589_nm_by_polarisation": {"at 13° from a": 1.8, "along b": 1.81, "at 20° from c": 1.85}, "birefringence_at_long_wavelengths": 0.036, "birefringence_at_589_nm": 0.044, "abbe_number": 15, "onset_of_direct_absorption_at_1_per_μm_eV": 3.62, "onset_above_band_gap_eV": 0.08, "onset_of_direct_absorption_at_10_per_μm_eV": 3.83, "direct_absorption_at_589_nm_per_μm": 0, "efficiency_of_an_ideal_solar_cell_0.5_μm_thick_by_direct_absorption_percent": 0.8}, "ground_state": {"method": "r²SCAN+U+rVV10", "program": "dft", "energy_above_hull_meV_per_atom": 29, "magnetic_order": "antiferromagnetic"}, "notes_on_the_results": {"notes": ["Every transition is moved up by 0.91 eV, which makes the least direct gap 3.60 eV, as in HSE06. The band gap in HSE06 is 3.54 eV, and without phonons nothing is absorbed between the two.", "The transition across r²SCAN+U+rVV10's least direct gap is weak: its Kane energy 2|p|²/m is 0.01 eV, as a mean over polarisations. That is summed over the 2 transitions within about 0.03 eV of the lowest. The first transition at that point whose mean Kane energy is 1 eV or more lies 2.63 eV higher.", "Some polarisation reaches 1 per μm at 3.61 eV, and at 3.70 eV all of them do, a spread of 0.09 eV. The first polarisation lies at 45° from a and the last at 33° from c, 90° apart.", "Up to 11 eV, the mean ε₂, smoothed by 0.1 eV, has peaks of 3.6 at 4.1 eV, 1.6 at 6.1 eV and 2.7 at 7.0 eV."]}, "run_times": {"this_property": ["HSE06 single point with band energies (24 atoms, 12 k-points, bands at 4 k-points, spin-polarised): 48 s on 32 vCPUs (Intel Xeon).", "r²SCAN+U+rVV10 single point with independent-particle optics (24 atoms, 72 k-points, 234 bands, k·p interpolation between the k-points, spin-polarised): 3.5 min on 16 vCPUs (Intel Xeon).", "r²SCAN+U+rVV10 single point with independent-particle optics (24 atoms, 72 k-points, 1 k-point for the optics, 70 empty bands, spin-polarised): 91 s on 16 vCPUs (Intel Xeon).", "Together these used 1.8 vCPU-hours."]}}